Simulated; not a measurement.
{"formula": "NaBi2PaS6", "space_group": "R3", "property": "refractive index and optical absorption", "method": {"name": "r²SCAN with spin–orbit coupling, by independent particles, with the shift that would give HSE06's gap without the coupling, and without excitons, local fields or phonons", "program": "dft", "known_error": "In our tests it missed 15 measured gaps of compounds of Tl, Pb or Bi by 0.4 eV on average, mostly too low, and eight refractive indices were 4% too high."}, "notes": ["Each transition is smeared by 0.1 eV, which limits how well an onset is placed.", "r²SCAN misplaces the f levels of Pa, so the transitions from or to them are unreliable.", "The remaining notes are on the crystal's structure and ground state.", "Few compounds of Pa have been made, so a missing competing phase is likelier than usual.", "Without spin–orbit coupling, the gap in r²SCAN+rVV10 of a compound of Pb, Bi or Po can be far wider than the real one, as it is in PbTe and Bi₂Te₃.", "With spin–orbit coupling a gap in r²SCAN+rVV10 is usually too narrow, so it needn't be nearer the real one than the gap without."], "caution": "Some of these results are doubtful; see the notes after them.", "structure": {"cell": {"a": 6.997, "c": 18.564}, "sites": [["Na", "3a", 0, 0, 0], ["Bi", "3a", 0, 0, 0.2009], ["Bi", "3a", 0, 0, 0.707], ["Pa", "3a", 0, 0, 0.5097], ["S", "9b", 0.0067, 0.3671, 0.7707], ["S", "9b", 0.0417, 0.6683, 0.2683]], "relaxed_in": "r²SCAN+rVV10", "starting_structure": "a calculated one from the Alexandria database"}, "values": {"refractive_index_at_long_wavelengths": 2.92, "electronic_permittivity": 8.51, "refractive_index_at_589_nm": 3.51, "refractive_index_at_589_nm_by_polarisation": {"across c": 3.53, "along c": 3.47}, "birefringence_at_long_wavelengths": 0.049, "birefringence_at_589_nm": 0.059, "abbe_number": null, "onset_of_direct_absorption_at_1_per_μm_eV": 1.91, "onset_above_band_gap_eV": 0.04, "onset_of_direct_absorption_at_10_per_μm_eV": 2.4, "direct_absorption_at_589_nm_per_μm": 3.0, "efficiency_of_an_ideal_solar_cell_0.5_μm_thick_by_direct_absorption_percent": 23.0}, "ground_state": {"method": "r²SCAN+rVV10", "program": "dft", "energy_above_hull_meV_per_atom": 41, "magnetic_order": "none"}, "notes_on_the_results": {"notes": ["Every transition is moved up by 0.65 eV, which without the coupling would make the least direct gap 2.53 eV, as in HSE06. The coupling narrows r²SCAN's least direct gap by 0.62 eV, to 1.27 eV, which the shift makes 1.91 eV. It narrows r²SCAN's band gap by 0.54 eV, and the same change turns the 2.41 eV in HSE06 into 1.87 eV.", "The absorption at 589 nm is rough: near that height above the edge, a sum on this k-mesh without the coupling is up to 120% off the converged absorption. The absorption that is given below without the coupling is the converged one.", "The polarisations' onsets lie close together: their spread, from where one reaches 1 per μm to where all do, is 0.02 eV.", "Up to 9 eV, the mean ε₂, smoothed by 0.1 eV, has a peak of 11 at 3.6 eV.", "Light of 589 nm lies above the direct gap, so the index there is the real part of a complex one, which we haven't tested and which can change fast with the wavelength. The mean index rises by 0.3744 from 656 to 486 nm, for an Abbe number of 6.7, which doesn't count, since the crystal absorbs at or near those wavelengths.", "Sunlight (AM1.5G) offers 17.8 mA/cm² above the band gap of 1.87 eV, of which a film 500 nm thick on a mirror, with no reflection at its front, absorbs 16.0. With only the radiative loss of a perfect absorber with that gap, a film's efficiency would be 23.0%.", "Without the coupling, by the same functional and shift, absorption would reach 1 per μm at 2.64 eV, which is 0.23 eV above its band gap of 2.41 eV; the index at 589 nm would be 3.14; a film's efficiency would be 9.3%.", "HSE06's own gap with the coupling is 1.48 eV, where this spectrum takes 1.87."]}, "run_times": {"this_property": ["r²SCAN single point, 2 runs (10 atoms): 11 s (50 k-points) and 12 s (162 k-points) on 4 vCPUs.", "r²SCAN single point with band energies, 2 runs (10 atoms, 50 k-points): 11 s (bands at 18 k-points) and 13 s (bands at 41 k-points) on 4 vCPUs (AMD EPYC).", "HSE06 single point with band energies (10 atoms, 50 k-points, bands at 3 k-points): 73 s on 16 vCPUs (Intel Xeon).", "r²SCAN+SOC single point with band energies (10 atoms, 50 k-points, with a search for the band edges over many further k-points): 11 s on 16 vCPUs (AMD EPYC).", "r²SCAN+SOC single point with independent-particle optics (10 atoms, 98 k-points, 2,646-point k-mesh for the optics, 120 empty bands): 18 min on 32 vCPUs (Intel Xeon).", "r²SCAN single point with independent-particle optics (10 atoms, 98 k-points, 2,646-point k-mesh for the optics, 104 bands): 1.8 min on 16 vCPUs (Intel Xeon).", "r²SCAN single point with independent-particle optics (10 atoms, 4×4×4 k-mesh, 104 bands, k·p interpolation between the k-points): 33 s on 4 vCPUs (AMD EPYC).", "Together these used 11 vCPU-hours."]}}